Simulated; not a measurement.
{"formula": "PbS", "space_group": "I4/mmm", "property": "one free layer's structure and bands, and the energy to peel it off the crystal", "method": {"name": "r²SCAN+rVV10, with HSE06 for the gap that is marked so", "program": "dft", "known_error": "In our tests its exfoliation energies lay within the wide scatter of measurements for three crystals and 35% under the one measurement for a fourth, the gaps of 11 monolayers were on average a fifth narrower than tunnelling spectra give on a substrate (which itself narrows them), and the ionisation energies of three dichalcogenides were within 0.15 eV of the usual values on a substrate, so that with the narrow gaps their affinities came out 0.4 to 0.6 eV too large, while wide-gap BN's ionisation energy was 1.5 eV too small. Those tests were all without HSE06."}, "notes": ["The layer's other figures leave out spin–orbit coupling.", "The layer was relaxed with about 14 Å of vacuum between its images, keeping its symmetry, and wasn't tested for distortions or unstable vibrations. Its cell is converged to about 0.3% by its stress, with any steps made between relaxations in fixed cells.", "The space group and the ground state are the bulk crystal's, as are the sizes of the errors in the later notes, though their warnings about the method hold for the layer too.", "The remaining notes are on the crystal's structure and ground state.", "With spin–orbit coupling a gap in r²SCAN+rVV10 is usually too narrow, so it needn't be nearer the real one than the gap without."], "caution": "Some of these results are doubtful; see the notes after them.", "values": {"exfoliation_energy_meV_per_Å2": 15.7, "exfoliation_energy_meV_per_atom": 69, "exfoliation_energy_from_a_better_stacking_meV_per_Å2": 28.8, "layer_band_gap_eV": 2.09, "layer_gap_is_direct": true, "layer_valence_top_at": "a point 0.8 of the way from Γ to X", "layer_conduction_bottom_at": "a point 0.8 of the way from Γ to X", "layer_band_gap_hse06_eV": 2.37, "layer_band_gap_with_spin_orbit_eV": 1.62, "layer_ionisation_energy_eV": 4.61, "layer_electron_affinity_eV": 2.52, "layer_magnetic_order": "none", "layer_thickness_between_outermost_nuclei_Å": 2.88, "layer_strain_when_freed_percent": 0.2, "layer_spacing_in_the_crystal_Å": 6.51, "shortest_contact_between_layers_Å": 3.65}, "structure": {"free_layer": {"layer_group_in_its_standard_setting": "p4/nmm", "cell": {"a": 4.193, "b": 4.193, "gamma": 90.0}, "columns": ["element", "x", "y", "height_Å"], "atoms": [["Pb", 0.0, 0.0, -1.438], ["Pb", 0.5, 0.5, 1.438], ["S", 0.5, 0.5, -1.217], ["S", 0.0, 0.0, 1.217]], "relaxed_in": "r²SCAN+rVV10"}, "bulk_crystal": {"cell": {"a": 4.184, "c": 13.014}, "sites": [["Pb", "4e", 0, 0, 0.1404], ["S", "4e", 0, 0, 0.3455]], "relaxed_in": "r²SCAN+rVV10", "starting_structure": "a calculated one from the Alexandria database"}}, "ground_state": {"method": "r²SCAN+rVV10", "program": "dft", "energy_above_hull_meV_per_atom": 78, "magnetic_order": "none"}, "notes_on_the_results": {"notes": ["By an estimate from runs of rigid layers, the crystal would gain 13.1 meV/Å² by sliding its layers to another stacking.", "Where the edges lie is less sure than the gap, since other valleys may come close.", "In HSE06, by the DFT code, at the same positions and without spin–orbit coupling, the layer's gap is 2.37 eV, direct or nearly so. The crystal's gap in HSE06 is 1.16 eV.", "In the DFT code's r²SCAN+rVV10, the layer's gap is 1.62 eV with spin–orbit coupling and 2.09 eV without.", "The shortest contact between the crystal's layers is Pb–Pb, which may be partly a chemical bond, unlike those in the van der Waals crystals of our tests.", "The remaining notes are on the crystal's structure and ground state.", "The crystal lies 78 meV per atom above another structure of this formula, a measured one (COD 9013402) in space group Fm-3m.", "Spin–orbit coupling narrows the gap in r²SCAN+rVV10 little, if at all. In our tests on such compounds of Pb, Bi or Po, that gap was typically 20 to 30% narrower than HSE06's, which may itself be too wide."]}, "run_times": {"this_property": ["r²SCAN+rVV10 single point, 26 runs (4 atoms): from 5 s (36 k-points, cell with vacuum) to 14 s (384 k-points) on 4 vCPUs (AMD EPYC), summing to 4.0 min.", "r²SCAN+rVV10 relaxation in a fixed cell, 3 runs (4 atoms, 64 k-points, cell with vacuum, 4 steps): 8 to 9 s each on 4 vCPUs (AMD EPYC), summing to 25 s.", "r²SCAN+rVV10 single point with band energies, 12 runs (4 atoms, cell with vacuum): from 4 s (32 k-points, bands at 10 k-points) to 9 s (32 k-points, bands at 40 k-points) on 4 vCPUs (AMD EPYC), summing to 81 s.", "HSE06 single point with band energies, 2 runs (4 atoms): 9 s (147 k-points, bands at 9 k-points) and 10 s (36 k-points, bands at 5 k-points) on 16 vCPUs (AMD EPYC).", "r²SCAN+rVV10+SOC single point with band energies (4 atoms, 32 k-points, bands at 15 k-points, cell with vacuum): 12 s on 4 vCPUs (AMD EPYC).", "r²SCAN+rVV10+SOC single point with band energies (4 atoms, 32 k-points, with a search for the band edges over many further k-points, cell with vacuum): 8 s on 16 vCPUs (AMD EPYC).", "Together these used 31 vCPU-minutes."]}}